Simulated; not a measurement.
{"formula": "Ra2Cu(PO4)2", "space_group": "C2/m", "property": "altermagnetism and spin splitting", "method": {"name": "r²SCAN+U (U = 3 eV on Cu)", "program": "dft", "known_error": "Its classing of a given order agreed with a second analysis for all 137 antiferromagnets in our tests, so it is as sure as the calculated order and structure."}, "notes": ["The values leave out spin–orbit coupling.", "The remaining notes are on the crystal's structure and ground state.", "Nearly all the compounds of Ra from which the hull is built are copies of like elements' compounds, so a missing competing phase is likelier than usual.", "In our tests on ten oxides and oxychlorides of divalent Cu, the gap in r²SCAN with a U missed measured ones by 0.4 eV on average, and was from 1.0 too narrow to 0.4 too wide.", "r²SCAN+U can choose the wrong magnetic order, or give one to a crystal that really has none."], "values": {"is_altermagnet": false, "largest_spin_moment_within_a_sphere_μB": 0.72}, "structure": {"cell": {"a": 12.573, "b": 5.175, "c": 7.048, "beta": 105.47}, "sites": [["Ra", "4i", 0.3255, 0, 0.2851], ["Cu", "2a", 0, 0, 0], ["P", "4i", 0.3716, 0, 0.8013], ["O", "4i", 0.253, 0, 0.6653], ["O", "4i", 0.4548, 0, 0.6801], ["O", "8j", 0.1176, 0.2568, 0.0634]], "relaxed_in": "r²SCAN+U (U = 3 eV on Cu)", "starting_structure": "a guess, made by putting other elements into another crystal's structure, with its cell estimated from like compounds, by learned potentials and a fit to DFT's volumes"}, "ground_state": {"method": "r²SCAN+U", "program": "dft", "energy_above_hull_meV_per_atom": 0, "magnetic_order": "antiferromagnetic"}, "notes_on_the_results": {"notes": ["In the calculated order, spins are opposed in all of the Cu–Cu pairs at 5.17 Å and in half at 6.80 Å. The real crystal's pattern can be another.", "It isn't an altermagnet, since a translation takes one spin's atoms to the other's, which makes the two spins' bands the same at every k-point. None of the orders that were searched is one."]}}